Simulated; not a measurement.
{"title": "On SnF₄(001), one Sn atom takes 3 H in exchange for the surface's halide", "sort": "ligand exchange", "process": "A model of a step in thermal atomic layer etching. Materials and reagents are varied systematically, so this pair needn't be a known or workable etch.", "surface": "SnF₄(001). The reacting atom is one of the top Sn atoms, chosen for its low coordination. It starts with 6 F as neighbours, of which 2 F are terminal.", "notation": "Each energy is that of its equation's right side less the left, so it's negative where energy is released. What isn't in square brackets is a gas.", "series": [{"series": "On fluorides and fluorinated surfaces, a metal atom takes 3 H in exchange for the surface's halide", "what_changes": "the surface", "here": "SnF₄(001)"}, {"series": "On SnF₄(001), one Sn atom takes 3 of an anionic ligand in exchange for the surface's halide", "what_changes": "the ligand", "here": "H"}, {"series": "On SnF₄(001), one Sn atom takes one H after another", "what_changes": "their number", "here": 3}], "method": {"slab": "The slab was cut from the crystal, at r²SCAN+rVV10's lattice, as a stoichiometric and nonpolar one whose ending the learned potential PET-MAD chose. Both its sides were relaxed in r²SCAN+rVV10 before its lowest atoms were held. For this record DFT relaxed all but the 40 held atoms of the slab's 150 (Sn₃₀F₁₂₀), in a periodic cell of 12.84 by 12.84 Å at 90° (1.65 nm²) that is 30 Å high.", "dft": "Plane-wave PAW DFT in our DFT code, with a cutoff of 570 eV (around which the plane waves fade out), the Γ point alone, Gaussian smearing of 0.02 eV and a dipole correction. Each gas is one molecule in a box, at the same cutoff. Structures were converged on r²SCAN+rVV10's own forces, to 0.03 eV/Å unless a doubt says otherwise, by our optimiser, in which a learned potential only chooses the next point. Each energy is then a single point with a search for lower electronic states, magnetic ones included. The values in HSE06-D3(BJ), rev-vdW-DF2, RPBE and ωB97M-V are such single points on r²SCAN+rVV10's structures, and not those methods' own minima or saddles. RPBE has no dispersion term, so can put a state that dispersion binds, as it does a large adsorbed molecule, far too high.", "search": "Each changed surface was searched with the potential PET-MAD-S 1.6, learned from r²SCAN without spin, with D3(BJ) added, in 432 to 480 relaxations from random starts, short hot dynamics, ligands placed anew and hops of anions. Only forms in which every ligand is whole and bonded to the reacting atom, and no other metal atom has moved by over 1.6 Å, were counted. Those counts include a deeper search, from new starts and with more moves of anions, for the surface with 2 H on its Sn atom and 2 F fewer, the surface with 3 H on its Sn atom and 3 F fewer and the surface without its Sn atom and 4 F. The vacancy was also searched without the limit on moves, which gained 0.1 eV at most. Molecules' shapes and spins were searched with the learned potential OrbMol-v2. DFT relaxed the lowest one or few of each, and its own lowest is given. A lower form may exist.", "crystal": "The bulk crystal is SnF₄ in the space group I4/mmm, relaxed in r²SCAN+rVV10, with a 6×6×7 mesh of k-points."}, "known_errors": ["This sort missed our check against the temperatures at which chlorosilanes and TiCl₄ begin to etch fluoride powders, which tests only an order. Over 17 cases, the energy of an atom's whole removal from one flat face in r²SCAN+rVV10 put 28 of 38 like pairs (74%) in the measured order, where the mark was 75% and chance gives 50%. Those cases rest on seven slabs, and no other ligand or sort of surface was tested.", "A search with twice the effort and another seed led DFT to a form of one of the changed surfaces over 0.1 eV lower in 11 of 46 repeated cases (by up to 1.33 eV). Those repeats were made without any deeper search. On halides, slabs with 1.5 to 2.1 times the atoms changed 12 cases' energies by 0.076 eV on average (2.1% of their mean size), and by at most 0.22. VASP, on the same structures and where it found the same total moments, changed 26 cases' energies by 0.035 eV on average (1.3% of their mean size), and by at most 0.18. A finer k-mesh changed 24 cases' energies by 0.007 eV on average (0.2% of their mean size), and by at most 0.08.", "With two or more ligands on the atom, one search alone can miss a far lower form. ", "Molecules and crystals passed our check of the changes between like cases, against measured or tabulated enthalpies, which include the vibrations that these energies lack. r²SCAN+rVV10's mean errors, with their shares of the enthalpies' mean size, were 0.17 eV (5%) for 19 sublimations of halides, 0.10 eV (9%) for 13 gaseous dimers and adducts, 0.31 eV (33%) for 9 gas reactions that each exchange two to four F for Cl (half of it from InF₃ alone) and 0.33 eV (35%) for 4 reactions that form gaseous acetylacetonates. In the first two groups its values mostly lie above the enthalpies. On r²SCAN+rVV10's structures the four shares were 4, 8, 50 and 52% in HSE06-D3(BJ); 11, 10, 39 and 46% in rev-vdW-DF2; 43, 42, 41 and 53% in RPBE; 4, 5, 35 and 24% in ωB97M-V.", "Energies are electronic ones, extrapolated to no smearing, with no zero-point, thermal or entropy terms and no spin–orbit coupling. They hold for this slab and coverage, and the slab's size wasn't varied for this case.", "These are differences between minima. No barrier was calculated, nor any decomposition of the ligands, and each gas is the one written molecule, though some would condense or form larger ones."], "values": [{"quantity": "energy to take up the last ligand from its acid", "definition": "[the surface with 2 H on its Sn atom and 2 F fewer] + H₂ → [the surface with 3 H on its Sn atom and 3 F fewer] + HF", "eV": {"r²SCAN+rVV10": 1.25, "HSE06-D3(BJ)": 1.0, "rev-vdW-DF2": 0.95, "RPBE": 0.72, "ωB97M-V": 1.18}, "agreement": "The 4 methods with dispersion agree on the sign, and span 0.30 eV, or 24% of r²SCAN+rVV10's value. RPBE, without dispersion, has the same sign as r²SCAN+rVV10."}, {"quantity": "energy for the atom to leave with its ligands", "definition": "[the surface with 3 H on its Sn atom and 3 F fewer] → [the surface without its Sn atom and 4 F] + SnH₃F", "eV": {"r²SCAN+rVV10": 3.64, "HSE06-D3(BJ)": 3.42, "rev-vdW-DF2": 2.84, "RPBE": 1.39, "ωB97M-V": 3.44}, "agreement": "The 4 methods with dispersion agree on the sign, and span 0.80 eV, or 22% of r²SCAN+rVV10's value. RPBE, without dispersion, has the same sign as r²SCAN+rVV10."}, {"quantity": "energy for the atom to leave as its plain halide", "definition": "[the starting surface] → [the surface without its Sn atom and 4 F] + SnF₄", "eV": {"r²SCAN+rVV10": 4.56, "HSE06-D3(BJ)": 4.04, "rev-vdW-DF2": 3.28, "RPBE": 1.47, "ωB97M-V": 4.3}, "agreement": "The 4 methods with dispersion agree on the sign, and span 1.28 eV, or 28% of r²SCAN+rVV10's value. RPBE, without dispersion, has the same sign as r²SCAN+rVV10."}, {"quantity": "energy of the whole removal from this site", "definition": "[the starting surface] + 3 H₂ → [the surface without its Sn atom and 4 F] + SnH₃F + 3 HF", "eV": {"r²SCAN+rVV10": 5.66, "HSE06-D3(BJ)": 4.56, "rev-vdW-DF2": 4.23, "RPBE": 2.28, "ωB97M-V": 5.02}, "agreement": "The 4 methods with dispersion agree on the sign, and span 1.43 eV, or 25% of r²SCAN+rVV10's value. RPBE, without dispersion, has the same sign as r²SCAN+rVV10."}, {"quantity": "energy of the whole removal from the bulk crystal", "definition": "[one Sn atom's share of the bulk crystal] + 3 H₂ → SnH₃F + 3 HF", "eV": {"r²SCAN+rVV10": 3.23, "HSE06-D3(BJ)": 2.26, "rev-vdW-DF2": 2.41, "RPBE": 1.1, "ωB97M-V": 2.69}, "agreement": "The 4 methods with dispersion agree on the sign, and span 0.97 eV, or 30% of r²SCAN+rVV10's value. RPBE, without dispersion, has the same sign as r²SCAN+rVV10."}, {"quantity": "energy to take up the last ligand from another reagent", "definition": "[the surface with 2 H on its Sn atom and 2 F fewer] + SiH₄ → [the surface with 3 H on its Sn atom and 3 F fewer] + SiH₃F", "eV": {"r²SCAN+rVV10": 0.09, "HSE06-D3(BJ)": 0.0, "rev-vdW-DF2": -0.15, "RPBE": -0.25, "ωB97M-V": 0.07}, "agreement": "The 4 methods with dispersion disagree on the sign, and span 0.24 eV. RPBE, without dispersion, has the opposite sign to r²SCAN+rVV10."}, {"quantity": "energy of the whole removal from this site by that reagent", "definition": "[the starting surface] + 3 SiH₄ → [the surface without its Sn atom and 4 F] + SnH₃F + 3 SiH₃F", "eV": {"r²SCAN+rVV10": 2.19, "HSE06-D3(BJ)": 1.57, "rev-vdW-DF2": 0.92, "RPBE": -0.64, "ωB97M-V": 1.71}, "agreement": "The 4 methods with dispersion agree on the sign, and span 1.27 eV, or 58% of r²SCAN+rVV10's value. RPBE, without dispersion, has the opposite sign to r²SCAN+rVV10."}], "notes": ["In the search for the surface with 2 H on its Sn atom and 2 F fewer, the learned potential met a form 0.71 eV below its own lowest, in which a ligand broke up or bonded to another atom than a metal's, and which DFT didn't calculate. That form was passed over, so the state may be metastable.", "With 2 H, 1 H lies under the surface, and no way there was calculated. So that state's energy isn't that of binding on top.", "In the search for the surface with 3 H on its Sn atom and 3 F fewer, the learned potential met a form 1.23 eV below its own lowest, in which a ligand broke up or bonded to another atom than a metal's, and which DFT didn't calculate. That form was passed over, so the state may be metastable.", "With 3 H, 1 H lies under the surface, and no way there was calculated. So that state's energy isn't that of binding on top."], "states": {"about": "All of these are r²SCAN+rVV10's, unless a key names another method. An atom's number is its place in the cell, and a bonded neighbour is any atom within about 1.3 times the sum of the covalent radii. A slab's gap and edges are those of the whole thin slab at its k-points, surface states and underside included, so they aren't the material's own. Where a molecule has no bound empty level, its LUMO is a state of its box. The dipole is the whole cell's, and is positive where its positive end is on top. Numbers differ from state to state. Positions are those of the reacting atom, its ligands and their bonded neighbours, or of the atoms around a vacancy, with the vacuum along +z.", "each": [{"state": "the starting surface", "formula": "Sn₃₀F₁₂₀", "bonded_neighbours_Å": {"Sn13": "F79 1.87, F80 1.89, F78 2.03, F83 2.03, F117 2.03, F92 2.03"}, "bonds_that_tie_it_to_the_surface_Å": {"Sn13": [2.03, 2.03, 2.03, 2.03]}, "bader_charges_e": {"Sn13": 2.87}, "gap_eV": {"r²SCAN+rVV10": 4.47, "HSE06-D3(BJ)": 5.94}, "band_edges_from_the_vacuum_eV": {"r²SCAN+rVV10": {"highest_filled": -11.32, "lowest_empty": -6.85}, "HSE06-D3(BJ)": {"highest_filled": -12.55, "lowest_empty": -6.61}}, "dipole_e_Å": 0.0, "positions_Å": "Sn13 6.42 0.00 15.54; F78 7.06 1.93 15.56; F79 6.42 0.00 17.41; F80 6.42 0.00 13.65; F83 8.35 -0.64 15.56; F92 5.78 -1.93 15.56; F117 4.49 0.64 15.56"}, {"state": "the surface with 2 H on its Sn atom and 2 F fewer", "formula": "Sn₃₀H₂F₁₁₈", "other_starts_relaxed_by_dft_lie_higher_by_eV": [0.0], "bonded_neighbours_Å": {"Sn13": "H149 1.67, H150 1.67, F115 2.13, F78 2.13, F90 2.13, F81 2.13"}, "bonds_that_tie_it_to_the_surface_Å": {"Sn13": [2.13, 2.13, 2.13, 2.13]}, "ligands'_bonds_to_metal_atoms_Å": ["H: H149–Sn13 1.67", "H: H150–Sn13 1.67"], "rise_from_its_starting_place_Å": 0.08, "bader_charges_e": {"Sn13": 2.17, "H149": -0.25, "H150": -0.23, "sum over the ligands": -0.48}, "gap_eV": {"r²SCAN+rVV10": 4.11, "HSE06-D3(BJ)": 5.06}, "dipole_e_Å": 0.04}, {"state": "the surface with 3 H on its Sn atom and 3 F fewer", "formula": "Sn₃₀H₃F₁₁₇", "bonded_neighbours_Å": {"Sn13": "H148 1.67, H150 1.67, H149 2.12, F81 2.10, F78 2.12, F90 2.12"}, "bonds_that_tie_it_to_the_surface_Å": {"Sn13": [2.1, 2.12, 2.12]}, "ligands'_bonds_to_metal_atoms_Å": ["H: H148–Sn13 1.67", "H: H149–Sn13 2.12, H149–Sn22 1.76", "H: H150–Sn13 1.67"], "rise_from_its_starting_place_Å": 0.01, "bader_charges_e": {"Sn13": 2.04, "H148": -0.22, "H149": -0.41, "H150": -0.21, "sum over the ligands": -0.84}, "gap_eV": {"r²SCAN+rVV10": 3.46, "HSE06-D3(BJ)": 4.42}, "band_edges_from_the_vacuum_eV": {"r²SCAN+rVV10": {"highest_filled": -10.2, "lowest_empty": -6.74}, "HSE06-D3(BJ)": {"highest_filled": -10.92, "lowest_empty": -6.5}}, "dipole_e_Å": 0.04, "positions_Å": "Sn13 6.37 0.02 15.55; Sn22 2.69 1.23 15.49; F78 7.15 1.99 15.65; F81 8.36 -0.64 15.69; F90 5.77 -2.01 15.65; H148 6.36 0.03 13.88; H149 4.36 0.67 15.47; H150 6.18 0.09 17.21"}, {"state": "H₂", "formula": "H₂", "bonded_neighbours_Å": {"H1": "H2 0.74"}, "bader_charges_e": {"H1": 0.0, "H2": 0.0}}, {"state": "HF", "formula": "HF", "bonded_neighbours_Å": {"H1": "F2 0.92"}, "bader_charges_e": {"H1": 0.72, "F2": -0.72}}, {"state": "the surface without its Sn atom and 4 F", "formula": "Sn₂₉F₁₁₆", "other_starts_relaxed_by_dft_lie_higher_by_eV": [0.0, 0.07, 0.16], "bonded_neighbours_Å": {"F82": "Sn4 1.90", "F78": "Sn21 1.90", "F77": "Sn10 1.86", "F79": "Sn20 1.90", "Sn21": "F113 1.88, F78 1.90, F114 1.92, F123 2.08, F112 2.10, F143 2.13", "Sn15": "F92 1.86, F93 1.88, F102 2.00, F124 2.01, F91 2.04", "Sn10": "F77 1.86, F70 1.88, F67 2.00, F68 2.01, F69 2.04", "Sn20": "F105 1.89, F79 1.90, F111 2.02, F75 2.03, F99 2.04, F110 2.04"}, "gap_eV": {"r²SCAN+rVV10": 3.42, "HSE06-D3(BJ)": 4.88}, "dipole_e_Å": 0.05, "positions_Å": "Sn10 7.72 16.62 15.20; Sn15 5.11 9.08 15.18; Sn20 5.14 15.41 11.73; Sn21 2.71 14.12 15.61; F77 7.22 15.30 16.40; F78 4.50 13.52 15.63; F79 5.30 15.49 13.62; F82 8.34 12.18 15.63"}, {"state": "SnH₃F", "formula": "SnH₃F", "bonded_neighbours_Å": {"Sn1": "H2 1.70, H3 1.70, H4 1.70, F5 1.93"}, "bader_charges_e": {"Sn1": 1.71, "H2": -0.32, "H3": -0.32, "H4": -0.32, "F5": -0.74}, "homo_lumo_gap_eV": {"r²SCAN+rVV10": 7.01, "HSE06-D3(BJ)": 7.7}, "positions_Å": "Sn1 8.32 7.63 7.84; H2 9.23 6.70 6.75; H3 6.76 7.02 8.15; H4 9.17 8.09 9.24; F5 8.01 9.29 6.91"}, {"state": "SnF₄", "formula": "SnF₄", "bonded_neighbours_Å": {"Sn1": "F5 1.88, F4 1.88, F2 1.88, F3 1.88"}, "bader_charges_e": {"Sn1": 2.72, "F5": -0.68}}, {"state": "SiH₄", "formula": "SiH₄", "bonded_neighbours_Å": {"Si1": "H2 1.48, H4 1.48, H3 1.48, H5 1.48"}, "bader_charges_e": {"Si1": 2.77, "H5": -0.69}}, {"state": "SiH₃F", "formula": "SiH₃F", "bonded_neighbours_Å": {"Si1": "H3 1.48, H2 1.48, H4 1.48, F5 1.60"}, "bader_charges_e": {"Si1": 2.96, "H4": -0.7, "F5": -0.87}}]}, "run_times": ["r²SCAN+rVV10 relaxation in our DFT code, with the learned potential PET-MAD choosing the steps, 13 runs (145 to 150 atoms): 55 to 158 s each on 16 vCPUs (AMD EPYC, Intel Xeon).", "r²SCAN+rVV10 single point in our DFT code, with a search for lower electronic states, 13 runs (145 to 150 atoms): 74 to 549 s each on 16 vCPUs (AMD EPYC, AMD EPYC 9755, Intel Xeon, Intel Xeon 6975P-C).", "search for low forms with the learned potential PET-MAD and D3(BJ), 9 runs (145 to 150 atoms): 1,597 to 8,498 s each on 16 vCPUs (AMD EPYC, Intel Xeon).", "search for low forms with the learned potential PET-MAD and D3(BJ) (150 atoms): 3,029 s on 32 vCPUs (AMD EPYC).", "rev-vdW-DF2 single point in our DFT code, with a search for lower electronic states, 5 runs (145 to 150 atoms): 54 to 139 s each on 16 vCPUs (AMD EPYC, Intel Xeon).", "RPBE single point in our DFT code, with a search for lower electronic states, 5 runs (145 to 150 atoms): 41 to 242 s each on 16 vCPUs (AMD EPYC, Intel Xeon).", "HSE06-D3(BJ) single point in our DFT code, with a search for lower electronic states, 2 runs (145 to 150 atoms): 19 to 20 s each on one H200.", "ωB97M-V single point in our DFT code, with a search for lower electronic states, 2 runs (145 to 150 atoms): 34 to 40 s each on one H200.", "HSE06-D3(BJ) single point in our DFT code, with a search for lower electronic states, 2 runs (145 to 150 atoms): 587 to 1,003 s each on 16 vCPUs (Intel Xeon, Intel Xeon 6975P-C).", "ωB97M-V single point in our DFT code, with a search for lower electronic states, 2 runs (145 to 150 atoms): 1,337 to 2,132 s each on 16 vCPUs (AMD EPYC, Intel Xeon 6975P-C).", "HSE06-D3(BJ) single point in our DFT code, with a search for lower electronic states (150 atoms): 19 s on one H100.", "ωB97M-V single point in our DFT code, with a search for lower electronic states (150 atoms): 38 s on one H100.", "search for a molecule's low forms with the learned potential OrbMol-v2, 6 runs (2 to 5 atoms): 11 to 16 s each on 8 vCPUs (AMD EPYC, Intel Xeon).", "r²SCAN+rVV10 relaxation of a molecule in our DFT code, with the learned potential OrbMol-v2 choosing the steps, 6 runs (2 to 5 atoms): 10 to 43 s each on 16 vCPUs (AMD EPYC, Intel Xeon).", "r²SCAN+rVV10 single point of a molecule in our DFT code, with a search for lower electronic states, 6 runs (2 to 5 atoms): 32 to 95 s each on 8 vCPUs (AMD EPYC, Intel Xeon).", "rev-vdW-DF2 single point of a molecule in our DFT code, with a search for lower electronic states, 6 runs (2 to 5 atoms): 16 to 62 s each on 8 vCPUs (AMD EPYC, Intel Xeon).", "RPBE single point of a molecule in our DFT code, with a search for lower electronic states, 6 runs (2 to 5 atoms): 8 to 25 s each on 8 vCPUs (AMD EPYC, Intel Xeon).", "HSE06-D3(BJ) single point of a molecule in our DFT code, with a search for lower electronic states, 5 runs (2 to 5 atoms): 19 to 79 s each on 8 vCPUs (AMD EPYC, Intel Xeon).", "ωB97M-V single point of a molecule in our DFT code, with a search for lower electronic states, 4 runs (2 to 5 atoms): 66 to 215 s each on 8 vCPUs (AMD EPYC).", "a run of our DFT code that needed more memory (5 atoms): 183 s on 8 vCPUs (Intel Xeon).", "ωB97M-V single point of a molecule in our DFT code, with a search for lower electronic states (5 atoms): 129 s on 16 vCPUs (Intel Xeon).", "HSE06-D3(BJ) single point of a molecule in our DFT code, with a search for lower electronic states (5 atoms): 10 s on one H200.", "ωB97M-V single point of a molecule in our DFT code, with a search for lower electronic states (5 atoms): 13 s on one H200.", "r²SCAN+rVV10 single point of the bulk crystal in our DFT code, with a search for lower electronic states (5 atoms): 7 s on 16 vCPUs (AMD EPYC).", "rev-vdW-DF2 single point of the bulk crystal in our DFT code, with a search for lower electronic states (5 atoms): 5 s on 16 vCPUs (AMD EPYC).", "RPBE single point of the bulk crystal in our DFT code, with a search for lower electronic states (5 atoms): 6 s on 16 vCPUs (AMD EPYC).", "HSE06-D3(BJ) single point of the bulk crystal in our DFT code, with a search for lower electronic states (5 atoms): 16 s on one H200.", "ωB97M-V single point of the bulk crystal in our DFT code, with a search for lower electronic states (5 atoms): 18 s on one H100."]}